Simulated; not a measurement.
{"formula": "WCo3", "space_group": "P6_3/mmc", "property": "surface energy and work function", "of": {"face": "(0 0 0 1)", "termination": "WCo3, with WCo3 at 2.07 Å beneath it as cut"}, "method": {"name": "r²SCAN on a slab", "program": "dft", "known_error": "In our r²SCAN tests on four faces of Fe and Ni, work functions were 0.25 to 1.0 eV too low, and Fe's mean surface energy matched measurement; other magnets' are untested."}, "notes": ["The slab was started in the crystal's magnetic order, and no other was tried at the face.", "The surface stress is rough: in our test on one face of a metal, it went from 0.8 to 1.9 N/m with the mesh and the thickness.", "The moments are sizes, for each element's outermost atoms, however deep those lie. Each is within a sphere whose radius is about 0.4 of its atom's shortest bond, so a change in that bond at the face changes the value by that alone.", "The cut breaks 26.9 Co–Co (2.51 Å) and 26.9 W–Co (2.55 Å) bonds per nm², for the two new faces together.", "The slab is bare and stoichiometric. A learned potential (PET-OMat) chose its cut and starting positions, from which r²SCAN relaxed it. A reconstruction may have been missed, and no other thickness was tried.", "The values leave out spin–orbit coupling.", "The remaining notes are on the crystal's structure and ground state.", "r²SCAN puts the magnetic metals Cr, Fe and Co too low in energy beside many of their compounds, so one that has been made can seem unstable, most of all where that element is among its competing phases.", "A non-collinear magnetic order, of which none was calculated, may be lower.", "r²SCAN can give a metal moments that are too large, or that the real one lacks, and can choose the wrong order."], "caution": "The crystal's structure or ground state is in some doubt; see the notes after the results.", "structure": {"cell": {"a": 5.071, "c": 4.131}, "sites": [["W", "2c", "1/3", "2/3", 0.25], ["Co", "6h", 0.8373, 0.6746, 0.25]], "relaxed_in": "r²SCAN", "starting_structure": "a measured one from the Crystallography Open Database", "slab": {"atoms": 48, "thickness_A": 12.4, "surface_cell": {"a": 5.1, "b": 8.73, "gamma": 90.0}}}, "values": {"surface_energy_J_per_m2": 2.81, "work_function_eV": 5.04, "tensile_surface_stress_averaged_over_directions_N_per_m": 2.3, "outer_atoms_move_out_from_slab_middle_A": {"W": -0.14, "Co": -0.01}, "moment_within_spheres_of_topmost_atoms_μB": {"Co": 1.42}, "their_moment_within_spheres_in_the_crystal_μB": {"Co": 1.12}}, "ground_state": {"method": "r²SCAN", "program": "dft", "energy_above_hull_meV_per_atom": 88, "magnetic_order": "antiferromagnetic"}, "notes_on_the_results": {"notes": ["The remaining notes are on the crystal's structure and ground state.", "Learned potentials relaxed some other structures of this formula and put them higher, and DFT didn't calculate them, so one may still be lower.", "In its magnetic order, a distortion strains the crystal by up to 0.6% and shifts atoms by up to 0.01 Å, which is averaged out in the structure that is given."]}, "run_times": {"this_property": ["The learned potential PET-OMat, first guess at the structure, which DFT may not use (16 atoms): 7 s on 4 vCPUs (AMD EPYC).", "The learned potential PET-OMat, screening and relaxations of candidate slabs, 3 runs (at most 96 atoms): from 28 s (1 face) to 68 s (9 faces) on 16 vCPUs (AMD EPYC), summing to 2.1 min.", "r²SCAN relaxation in a fixed cell, 4 runs (spin-polarised, cell with vacuum): from 10 min (48 atoms, 40 k-points, 5 steps) to 33 min (64 atoms, 24 k-points, 5 steps) on 16 vCPUs (AMD EPYC), summing to 88 min.", "r²SCAN single point, 5 runs (spin-polarised): from 86 s (16 atoms, 1,232 k-points) to 17 min (48 atoms, 77 k-points, cell with vacuum) on 16 vCPUs (AMD EPYC), summing to 30 min.", "r²SCAN single point, 2 runs (64 atoms, 54 k-points, spin-polarised, cell with vacuum): 20 to 24 min each on 32 vCPUs (AMD EPYC).", "Together these used 55 vCPU-hours.", "These runs were for 4 cuts of its faces together."]}}